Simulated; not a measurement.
{"material": "amorphous SiO₂/largely crystalline HfO₂ with an oxide layer of 75% Ti and 25% Ga", "family": "dipole layers between amorphous silica and largely crystalline hafnia", "design": {"dopant": "Ga", "codopant": "Ti", "share": 75}, "added_cations_1e14_per_cm2": {"Ga": 1.81, "Ti": 5.44}, "method": "Learned potentials made this structure. NEP89 quenched the two films, and PET-MAD relaxed them, and then, with every mass set to 25 u, melted the middle of the stack at 5000 K, held it at 3200 K for 4.5 ps, cooled it to 1400 K in 9 ps and then to 100 K, and relaxed it. r²SCAN at 500 eV (PAW, Γ point, dipole correction) then relaxed it for up to 12 steps, towards 0.12 eV/Å. Atoms tagged 0 stayed where the potentials put them, and those tagged 2 moved as one body. The undoped stacks' and crystalline oxides' values were calculated beforehand in the DFT code, with the same PAW files. A threshold shift is the vacuum step of a blank, which is the same stack with a layer of HfO₂, less this stack's.", "check_against_measurements": "This method missed its check: for six elements, differences between mean shifts were 0.32 V off, where 0.25 was allowed and predicting no change gives 0.44. That supports a large change's direction, and not its size. The other quantities are unchecked. No measured shift was compared for Ga. Measured with Ti alone, in other stacks: about +0.25 V for 1 nm of its oxide (Maeng et al., Applied Physics Letters 96, 082905, 2010).", "limits": "There is no silicon channel, gate metal or fixed charge, and the layer was put at the interface by hand. The potentials have no explicit long-range electrostatics. PET-MAD's energies favour large dipoles more than r²SCAN's do, so it probably exaggerates differences between layers. The slab's free faces can set its gap. The melt's height is fixed by an assumed volume for each oxide, which the added thickness mostly repeats.", "note": "This is one small glass. Its step scatters from glass to glass by 0.6 to 1.2 V, depending on the layer, so only the mean of many is a prediction. A state's shares are as the DFT code divides it among the atoms, and another division would give other shares.", "zero_of_the_shifts": "The blank only adds HfO₂ to HfO₂, which should shift nothing, yet its vacuum step lies 0.26 ± 0.05 V from that of the stack with no layer, for an unknown cause. So the zero of these shifts is unsure by about that much, and those from the blank were mostly more negative than the measured ones.", "threshold_shift_of_all_cells_V": {"mean": 0.003, "standard_error": 0.065, "cells": 126, "mean_from_the_stack_with_no_layer": 0.259}, "r2SCAN": {"vacuum_step_hafnia_less_silica_eV": -1.42, "slab_gap_eV": 3.112, "highest_filled_state_shares": {"O": 0.94, "Si": 0.01, "Hf": 0.03, "Ga": 0.0, "Ti": 0.02}, "lowest_empty_state_shares": {"O": 0.21, "Si": 0.01, "Hf": 0.01, "Ga": 0.0, "Ti": 0.78}, "threshold_shift_V": -0.172, "largest_force_left_eV_per_angstrom": 0.107, "dopants": {"Ga": {"effective_coordination_number": 4.12, "oxygen_bond_angstrom": 1.884, "share_of_its_oxygens_on_Si": 0.22, "share_of_its_oxygens_on_Hf": 0.56}, "Ti": {"effective_coordination_number": 4.51, "oxygen_bond_angstrom": 1.881, "share_of_its_oxygens_on_Si": 0.4, "share_of_its_oxygens_on_Hf": 0.48}}, "Si_O_Si_bridges": 41, "oxygens_on_one_Si": 14, "O_O_bonds": 0}, "structure_from_the_learned_potentials": {"cell_angstrom": [10.5, 10.5, 29.0], "elements": "O O O Si O Si O Si O O O Si Si O Si O Si O O Si O O O Si Si O O O Si Si O Si O Si O Si O Si O Si O O Si O Si O O O O Si O O O O O O O O O O Si O Si O Si O O O O O Si O O O O O Hf O Hf Hf Hf Hf O O O O Hf O O Hf O O Hf O O Hf O O Hf O O O Hf O O O O Hf O Hf Hf O O O Hf O Hf O Hf O Hf O O Hf O O O O O O O O O O Hf Hf O Hf O Hf O O Hf O Ga Ti Ti O O O Ti Ti Ga O O O O O Ti O O O O O O Ti O", "tags": "00010110010111000001011011011100011010101001101101001010110000110101000111112111221121212222221222112111212122122211121211122221211211212212211211111111111111111111111", "positions_angstrom": [[5.747, 2.725, 7.756], [1.735, 3.892, 5.787], [0.318, 4.396, 7.934], [6.102, 3.315, 9.188], [6.294, 5.914, 7.616], [3.774, 4.598, 10.646], [2.431, 4.59, 9.763], [0.259, 4.372, 6.306], [9.318, 0.576, 5.526], [7.595, 4.209, 14.501], [5.131, 6.697, 5.52], [9.528, 9.756, 10.888], [0.859, 4.93, 9.454], [9.696, 2.481, 12.67], [8.843, 1.992, 6.186], [10.344, 5.91, 5.903], [7.461, 5.685, 8.718], [9.013, 8.357, 6.166], [1.593, 8.544, 7.89], [6.78, 8.029, 10.655], [6.5, 4.325, 5.565], [5.596, 8.845, 9.888], [8.368, 9.121, 16.07], [5.953, 2.95, 6.167], [1.384, 8.09, 9.445], [4.008, 7.845, 13.55], [3.918, 0.04, 8.752], [0.087, 4.32, 10.805], [8.942, 5.063, 14.782], [4.177, 8.927, 9.122], [9.634, 3.344, 5.696], [9.035, 6.769, 6.368], [1.346, 0.962, 8.558], [0.028, 3.848, 12.42], [3.823, 3.116, 11.404], [6.416, 5.857, 5.987], [0.3, 8.883, 10.342], [2.049, 9.017, 6.407], [6.059, 2.098, 10.258], [10.226, 0.905, 8.589], [7.177, 6.598, 9.995], [4.352, 7.884, 7.859], [3.193, 3.701, 6.515], [0.862, 6.552, 9.453], [4.902, 6.772, 12.745], [0.735, 9.336, 5.55], [2.909, 8.363, 10.011], [4.032, 5.843, 11.656], [9.304, 1.963, 7.755], [5.289, 2.293, 11.661], [8.743, 6.346, 7.94], [9.842, 10.011, 7.862], [9.594, 4.302, 16.04], [4.4, 3.028, 5.602], [8.11, 8.957, 10.678], [3.531, 5.275, 6.996], [5.047, 4.46, 9.658], [1.546, 3.557, 13.038], [7.236, 1.981, 5.851], [2.794, 10.474, 6.514], [9.833, 9.723, 6.262], [7.792, 6.409, 5.412], [7.676, 0.104, 16.075], [6.194, 3.192, 12.618], [3.943, 6.858, 6.622], [9.64, 0.693, 10.087], [7.516, 4.09, 9.035], [6.147, 7.572, 12.074], [2.828, 7.73, 5.809], [3.059, 2.506, 7.638], [2.815, 0.906, 7.867], [6.028, 0.149, 16.388], [2.294, 0.107, 19.756], [3.815, 10.455, 17.797], [2.338, 2.678, 19.873], [9.264, 7.986, 19.89], [0.497, 5.599, 23.158], [5.58, 3.018, 15.952], [9.457, 3.989, 17.987], [0.518, 1.315, 19.494], [2.248, 8.263, 22.053], [7.496, 5.6, 23.158], [8.522, 6.584, 15.092], [9.256, 0.169, 19.714], [7.497, 6.852, 21.574], [0.16, 0.679, 15.016], [9.246, 8.263, 22.056], [5.736, 2.735, 19.889], [7.494, 4.128, 21.77], [5.743, 3.012, 22.06], [0.495, 9.378, 21.77], [9.245, 4.452, 23.585], [7.498, 0.347, 23.164], [7.494, 1.601, 21.582], [7.961, 0.91, 14.711], [0.496, 0.346, 23.164], [5.751, 9.7, 23.585], [2.246, 4.45, 23.587], [2.226, 3.988, 18.221], [2.255, 5.462, 19.793], [7.499, 9.381, 21.766], [3.67, 7.927, 17.859], [7.443, 6.668, 19.428], [5.455, 5.764, 13.91], [5.741, 1.644, 23.536], [7.462, 8.254, 18.114], [2.244, 6.892, 23.525], [0.485, 6.61, 19.442], [5.746, 6.895, 23.527], [3.995, 5.599, 23.156], [5.776, 4.122, 18.19], [3.993, 4.126, 21.767], [9.244, 9.698, 23.588], [9.248, 1.642, 23.536], [3.689, 7.657, 15.493], [9.114, 5.501, 19.374], [5.438, 9.111, 18.013], [2.243, 1.64, 23.538], [9.376, 9.311, 18.193], [5.743, 4.454, 23.582], [4.057, 1.254, 19.512], [5.76, 5.451, 19.744], [3.98, 5.124, 17.909], [2.244, 3.009, 22.062], [0.496, 6.851, 21.572], [3.996, 6.852, 21.572], [2.248, 9.697, 23.583], [4.11, 2.511, 17.908], [9.248, 6.893, 23.53], [5.909, 0.234, 19.279], [2.221, 8.028, 19.896], [0.496, 1.599, 21.58], [7.033, 5.735, 17.544], [5.55, 8.021, 19.796], [9.244, 3.011, 22.061], [3.927, 6.545, 19.458], [3.993, 1.6, 21.58], [5.749, 8.263, 22.053], [7.553, 3.085, 18.068], [3.998, 0.347, 23.163], [4.001, 9.379, 21.769], [9.292, 2.721, 19.929], [7.611, 1.519, 19.4], [0.496, 4.126, 21.77], [1.848, 0.058, 14.866], [9.516, 0.95, 13.687], [4.638, 1.52, 16.352], [9.927, 4.993, 13.437], [0.548, 8.036, 18.0], [1.947, 0.656, 13.067], [3.086, 1.967, 13.115], [5.871, 4.002, 14.223], [7.396, 7.34, 16.271], [0.656, 10.432, 17.931], [0.653, 5.232, 17.963], [8.268, 0.602, 17.529], [9.595, 10.092, 12.466], [0.503, 2.685, 18.05], [2.128, 9.278, 18.372], [3.404, 1.204, 15.063], [2.154, 3.544, 16.203], [5.621, 7.934, 16.207], [3.857, 3.571, 14.064], [2.383, 9.103, 15.771], [4.604, 1.08, 12.452], [2.332, 4.362, 14.702], [2.634, 6.045, 15.216]]}, "structure_after_r2SCAN": {"cell_angstrom": [10.5, 10.5, 29.0], "elements": "O O O Si O Si O Si O O O Si Si O Si O Si O O Si O O O Si Si O O O Si Si O Si O Si O Si O Si O Si O O Si O Si O O O O Si O O O O O O O O O O Si O Si O Si O O O O O Si O O O O O Hf O Hf Hf Hf Hf O O O O Hf O O Hf O O Hf O O Hf O O Hf O O O Hf O O O O Hf O Hf Hf O O O Hf O Hf O Hf O Hf O O Hf O O O O O O O O O O Hf Hf O Hf O Hf O O Hf O Ga Ti Ti O O O Ti Ti Ga O O O O O Ti O O O O O O Ti O", "tags": "00010110010111000001011011011100011010101001101101001010110000110101000111112111221121212222221222112111212122122211121211122221211211212212211211111111111111111111111", "positions_angstrom": [[5.747, 2.725, 7.756], [1.735, 3.892, 5.787], [0.318, 4.396, 7.934], [6.112, 3.309, 9.179], [6.294, 5.914, 7.616], [3.764, 4.604, 10.568], [2.425, 4.625, 9.696], [0.259, 4.372, 6.306], [9.318, 0.576, 5.526], [7.518, 4.455, 14.264], [5.131, 6.697, 5.52], [9.531, 9.755, 10.869], [0.861, 4.972, 9.393], [9.622, 2.559, 12.484], [8.843, 1.992, 6.186], [10.344, 5.91, 5.903], [7.461, 5.685, 8.718], [9.013, 8.357, 6.166], [1.593, 8.544, 7.89], [6.786, 8.038, 10.63], [6.5, 4.325, 5.565], [5.613, 8.855, 9.855], [8.341, 9.282, 15.722], [5.953, 2.95, 6.167], [1.399, 8.109, 9.444], [3.866, 7.969, 13.309], [3.918, 0.04, 8.752], [0.038, 4.348, 10.668], [8.93, 5.192, 14.537], [4.184, 8.933, 9.112], [9.634, 3.344, 5.696], [9.035, 6.769, 6.368], [1.346, 0.962, 8.558], [-0.018, 3.899, 12.255], [3.78, 3.092, 11.271], [6.416, 5.857, 5.987], [0.314, 8.9, 10.339], [2.049, 9.017, 6.407], [6.056, 2.071, 10.221], [10.226, 0.905, 8.589], [7.178, 6.598, 9.993], [4.352, 7.884, 7.859], [3.193, 3.701, 6.515], [0.862, 6.584, 9.424], [4.813, 6.853, 12.638], [0.735, 9.336, 5.55], [2.922, 8.37, 10.009], [4.011, 5.86, 11.566], [9.304, 1.963, 7.755], [5.27, 2.335, 11.6], [8.743, 6.346, 7.94], [9.842, 10.011, 7.862], [9.583, 4.34, 15.728], [4.4, 3.028, 5.602], [8.116, 8.961, 10.655], [3.531, 5.275, 6.996], [5.054, 4.461, 9.613], [1.498, 3.592, 12.846], [7.236, 1.981, 5.851], [2.794, 10.474, 6.514], [9.833, 9.723, 6.262], [7.792, 6.409, 5.412], [7.635, 0.25, 15.769], [6.121, 3.384, 12.446], [3.943, 6.858, 6.622], [9.636, 0.694, 10.078], [7.516, 4.09, 9.035], [6.13, 7.588, 12.042], [2.828, 7.73, 5.809], [3.059, 2.506, 7.638], [2.815, 0.906, 7.867], [5.999, 0.257, 16.075], [2.286, 0.2, 19.381], [3.835, 10.588, 17.448], [2.336, 2.773, 19.552], [9.251, 8.091, 19.532], [0.492, 5.696, 22.808], [5.566, 3.114, 15.712], [9.459, 4.077, 17.686], [0.507, 1.403, 19.155], [2.243, 8.361, 21.704], [7.491, 5.697, 22.808], [8.624, 6.732, 14.888], [9.243, 0.268, 19.371], [7.493, 6.949, 21.225], [0.109, 0.848, 14.879], [9.241, 8.36, 21.707], [5.724, 2.837, 19.551], [7.49, 4.225, 21.421], [5.739, 3.109, 21.71], [0.491, 9.475, 21.421], [9.24, 4.549, 23.236], [7.493, 0.444, 22.814], [7.489, 1.698, 21.233], [7.884, 1.108, 14.433], [0.492, 0.444, 22.815], [5.746, 9.797, 23.236], [2.242, 4.547, 23.238], [2.22, 4.099, 17.923], [2.252, 5.569, 19.464], [7.494, 9.478, 21.417], [3.681, 8.036, 17.533], [7.43, 6.775, 19.081], [5.261, 5.923, 13.913], [5.736, 1.741, 23.187], [7.454, 8.373, 17.765], [2.24, 6.989, 23.176], [0.471, 6.722, 19.098], [5.741, 6.992, 23.178], [3.99, 5.697, 22.806], [5.768, 4.23, 17.865], [3.988, 4.224, 21.418], [9.239, 9.796, 23.239], [9.243, 1.739, 23.187], [3.633, 7.728, 15.263], [9.095, 5.608, 19.035], [5.44, 9.222, 17.688], [2.239, 1.737, 23.189], [9.358, 9.426, 17.846], [5.739, 4.551, 23.232], [4.042, 1.355, 19.187], [5.756, 5.551, 19.422], [3.973, 5.238, 17.574], [2.239, 3.106, 21.713], [0.491, 6.948, 21.223], [3.992, 6.949, 21.223], [2.244, 9.795, 23.234], [4.08, 2.631, 17.606], [9.244, 6.99, 23.18], [5.903, 0.345, 18.942], [2.207, 8.13, 19.535], [0.491, 1.697, 21.231], [6.984, 5.87, 17.205], [5.559, 8.12, 19.453], [9.239, 3.109, 21.712], [3.926, 6.643, 19.125], [3.988, 1.698, 21.231], [5.744, 8.361, 21.704], [7.544, 3.211, 17.748], [3.994, 0.444, 22.814], [3.996, 9.477, 21.42], [9.29, 2.819, 19.582], [7.593, 1.632, 19.066], [0.491, 4.224, 21.421], [1.752, 0.144, 14.695], [9.489, 1.054, 13.523], [4.587, 1.592, 16.096], [9.903, 5.103, 13.196], [0.527, 8.143, 17.649], [1.888, 0.702, 12.889], [3.021, 2.028, 12.959], [5.795, 4.141, 14.081], [7.369, 7.476, 15.935], [0.633, 10.541, 17.579], [0.639, 5.335, 17.641], [8.24, 0.737, 17.212], [9.603, 10.094, 12.442], [0.512, 2.788, 17.739], [2.098, 9.372, 17.989], [3.285, 1.312, 14.883], [2.118, 3.628, 15.923], [5.603, 8.078, 15.87], [3.801, 3.673, 13.854], [2.337, 9.205, 15.605], [4.618, 1.155, 12.457], [2.276, 4.493, 14.462], [2.475, 6.182, 15.018]]}, "run_times": ["melt and quench of 2 cells with the learned potential PET-MAD, 64 runs (167 atoms): 2,525 to 5,817 s each on 4 vCPUs (AMD EPYC, Intel Xeon).", "r²SCAN relaxation, 128 runs (167 atoms): 104 to 1,191 s each on 16 vCPUs (AMD EPYC, Intel Xeon).", "HSE06 single point, 4 runs (167 atoms): 773 to 1,158 s each on 16 vCPUs (Intel Xeon)."]}